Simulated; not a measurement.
{"formula": "RhAl0.733In0.267", "space_group": "Pm-3m", "property": "random alloy", "of": {"alloy": "RhAl1-xInx", "x": 0.267}, "method": {"name": "r²SCAN on a special quasirandom cell of 60 atoms, at 0 K and without the entropy of mixing", "program": "The DFT code, and icet 4.0 for the arrangement", "known_error": "We have no test on such alloys, and in our tests on eight alloys of two metals, the mixing energy missed the measured or fitted one by 17 meV per atom on average, and by 48 in Cu–Au."}, "notes": ["Neither end member was found to have moments, and the cell was calculated without spin.", "The distances are means over each shared site's 8 nearest atoms.", "The formation energy is relative to fcc Rh, fcc Al and tetragonal In.", "Our list of phases has no other structure of this formula, so none was compared."], "structure": {"cell": {"a": 3.046}, "sites": [["Rh", "1a", 0, 0, 0], [{"Al": 0.733, "In": 0.267}, "1b", 0.5, 0.5, 0.5]], "relaxed_in": "r²SCAN", "starting_structure": "one between the relaxed RhAl and RhIn, both begun in the structure of RhAl, which is a calculated one from the Materials Project"}, "values": {"mixing_energy_meV_per_atom": 55.9, "interaction_parameter_eV_per_shared_site": 0.572, "formation_energy_eV_per_atom": -0.937, "density_g_per_cm3": 9.01, "volume_Å3_per_atom": 14.13, "volume_above_vegards_law_percent": 0.8, "mean_nearest_neighbour_distances_Å": {"Rh–Al": 2.62, "Rh–In": 2.69}}, "ground_state": {"method": "r²SCAN", "program": "dft", "energy_above_hull_meV_per_atom": 56}, "notes_on_the_results": {"notes": ["The mixing energy takes the end members on the cell's own k-points, and would be 55.6 meV per atom with them on their usual meshes. In our tests on small cells of metals, the k-points left errors of up to 4 meV per atom in the mixing energy.", "The structure is the supercell's average, in RhAl's symmetry, and the atoms lie up to 0.16 Å from its sites. A learned potential took the relaxation's first steps, and DFT finished it."]}, "run_times": {"this_property": ["r²SCAN single point, 10 runs (2 atoms): from 2 s (2,048 k-points, light settings) to 27 s (3,600 k-points) on 4 vCPUs, summing to 83 s.", "r²SCAN single point (60 atoms, 120 k-points): 3.6 min on 16 vCPUs (AMD EPYC).", "r²SCAN relaxation, 5 runs (2 atoms): from 4 s (8,788 k-points, 4 steps) to 12 s (2,916 k-points, spin-polarised, 4 steps) on 4 vCPUs, summing to 38 s.", "r²SCAN relaxation (60 atoms, 60 k-points, 4 steps): 3.1 min on 16 vCPUs (AMD EPYC).", "r²SCAN single point with band energies, 2 runs (2 atoms): 3 s (13×13×13 k-mesh, bands at 288 k-points) and 5 s (1,372 k-points, bands at 231 k-points) on 4 vCPUs.", "The learned potential PET-MAD, first guess at the structure, which DFT may not use (2 atoms): 12 s on 4 vCPUs (AMD EPYC).", "The learned potential PET-MAD, relaxations of the shaken end members, with the choice of their supercell (60 atoms): 34 s on 4 vCPUs (AMD EPYC).", "icet and the learned potential PET-MAD, search for a special quasirandom structure, and its relaxation to start DFT from (60 atoms): 34 s on 4 vCPUs (AMD EPYC).", "Together these used 2.0 vCPU-hours.", "Its runs, timed or not, include those on its pure end members."]}}